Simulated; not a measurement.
{"formula": "Au4Ga4Sn3", "space_group": "Immm", "property": "plasma frequency and Fermi velocity", "method": {"name": "r²SCAN", "program": "The DFT code and BoltzTraP2 26.3.1", "known_error": "In our tests on 28 metals, its plasma frequencies missed the measured ones by 13% in the median and were mostly too high, most of all in the magnets Fe and FeSn, at 1.7 and 2.6 times the measured."}, "notes": ["BoltzTraP2 interpolated the bands from 3555 irreducible k-points. The sums over the Fermi surface are at 300 K, without spin–orbit coupling. The plasma frequency is Drude's, unscreened. All electrons are taken to have one mean free path λ, which isn't calculated. Correlations that make electrons heavier are left out.", "The remaining notes are on the crystal's structure and ground state.", "r²SCAN puts grey tin, the reference for Sn, about 0.1 eV per atom too far below white tin, the metal (against the real difference in Mehl et al., arXiv:2010.07168). So a metal's formation energy can be about 0.1 eV too high for each Sn atom, as our fit to measured intermetallics also finds, with a wide scatter. That changes its energy above the hull only where elemental Sn is a competing phase."], "structure": {"cell": {"a": 3.86, "b": 8.04, "c": 14.372}, "sites": [["Au", "4g", 0, 0.2245, 0], ["Au", "4i", 0, 0, 0.2793], ["Ga", "8l", 0, 0.2909, 0.1767], ["Sn", "2c", 0.5, 0.5, 0], ["Sn", "4j", 0.5, 0, 0.1059]], "relaxed_in": "r²SCAN", "starting_structure": "a calculated one from the Alexandria database"}, "values": {"plasma_frequency_eV": 6.52, "rms_fermi_velocity_1e5_m_per_s": 9.54, "resistivity_times_mean_free_path_1e-16_ohm_m2": 11.6, "lowest_plasma_frequency_eV": 5.41, "highest_plasma_frequency_eV": 7.55, "resistivity_times_mean_free_path_along_best_axis_1e-16_ohm_m2": 9.01, "resistivity_times_mean_free_path_along_worst_axis_1e-16_ohm_m2": 15.9}, "ground_state": {"method": "r²SCAN", "program": "dft", "energy_above_hull_meV_per_atom": 101, "magnetic_order": "none"}, "notes_on_the_results": {"notes": ["The plasma frequency is 7.55 eV along a, 6.42 along c and 5.41 along b, with a root mean square of 6.52. On their own k-mesh, these sums have 0.36 states per eV and atom at the Fermi level.", "The resistivity times λ is 9.01 × 10⁻¹⁶ Ω m² along a, 11.7 along c and 15.9 along b, with a harmonic mean of 11.6."]}, "run_times": {"this_property": ["r²SCAN single point with band energies, 11 runs (11 atoms, 225 k-points): from 9 s (bands at 77 k-points) to 36 s (bands at 1,151 k-points) on 16 vCPUs (AMD EPYC), summing to 4.9 min.", "BoltzTraP2, band interpolation and Boltzmann transport, 4 runs (11 atoms, 7 bands): from 13 s (188 irreducible k-points) to 19 s (1,151 irreducible k-points) on 4 vCPUs (Intel Xeon), summing to 60 s.", "BoltzTraP2, band interpolation and Boltzmann transport (11 atoms, 7 bands, 3,555 irreducible k-points): 47 s on 32 vCPUs (AMD EPYC).", "Together these used 1.8 vCPU-hours."]}}